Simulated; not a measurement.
{"formula": "NaIn2WF8", "space_group": "C2/m", "property": "band gap", "method": {"name": "HSE06, without phonons or spin–orbit coupling", "program": "dft", "known_error": "In our one test on a magnet of a 4d or 5d metal HSE06's gap was about 2 eV wider than the measured one, and in 44 magnetic insulators of 3d metals it missed by 0.7 eV on average."}, "notes": ["Whether the gap is direct is judged in the zone of the magnetic cell, which is twice as large as the crystal's primitive cell and folds its bands.", "HSE06 with spin–orbit coupling isn't set up here for magnets.", "Spin–orbit coupling, which is left out, may change this gap.", "An atomic sphere holds only a third to three quarters of a 4d or 5d ion's spin.", "The remaining notes are on the crystal's structure and ground state.", "The gap in r²SCAN+U may be too narrow, but a U on Mo or W can also open a gap in a crystal that is really a metal.", "r²SCAN+U can choose the wrong magnetic order, or give one to a crystal that really has none."], "caution": "The crystal's structure or ground state is in some doubt; see the notes after the results.", "values": {"band_gap_eV": 0.89, "gap_type": "indirect", "least_direct_gap_eV": 1.0, "band_gap_with_spin_orbit_eV": null, "sizes_of_the_largest_moments_within_atomic_spheres_μB": {"W": 0.92}}, "structure": {"cell": {"a": 7.542, "b": 7.507, "c": 6.691, "beta": 93.06}, "sites": [["Na", "2a", 0, 0, 0], ["In", "4i", 0.4856, 0, 0.7308], ["W", "2c", 0, 0, 0.5], ["F", "4g", 0, 0.328, 0], ["F", "4i", 0.1832, 0, 0.7397], ["F", "8j", 0.1238, 0.1782, 0.3488]], "relaxed_in": "r²SCAN+U (U = 3 eV on W)", "starting_structure": "a calculated one from the Alexandria database"}, "ground_state": {"method": "r²SCAN+U", "program": "dft", "energy_above_hull_meV_per_atom": 181, "band_gap_eV": 0.42, "magnetic_order": "antiferromagnetic", "kind_of_order_is_decided_in_this_method": false}, "notes_on_the_results": {"notes": ["The remaining notes are on the crystal's structure and ground state.", "The crystal's relaxation began in space group P-1 with 12 atoms in the primitive cell, and ended within 0.03 Å of the higher symmetry of space group C2/m.", "Started from a learned potential's guess instead, DFT relaxes the crystal into another form, with space group P-1 and 17.67 Å³ per atom, which is 22 meV per atom lower, and which the energy above the hull doesn't count.", "The lowest calculated mixture of competing phases rests on the fitted energy of W, with which that metal's compounds are usually off by 0.1 eV for each of its atoms, and seldom by over 0.3. Alloys and other metal-rich compounds of W are left out in r²SCAN+U, and one of them might lower the mixture.", "The ground state leaves out spin–orbit coupling, which is strong on W, and can change or remove the moments, and with them the order and any gap."]}, "run_times": {"this_property": ["HSE06 single point with band energies, 2 runs (24 atoms, 3×3×3 k-mesh, bands at 12 k-points, spin-polarised): 2.0 to 2.1 min each on 16 vCPUs (Intel Xeon).", "PBEsol+U single point, 2 runs (24 atoms, 8 k-points, spin-polarised): 21 to 23 s each on 4 vCPUs (Intel Xeon).", "PBEsol+U search for the lowest filling of the orbitals (24 atoms, 8 k-points, spin-polarised, light settings): 2.1 min on 4 vCPUs (Intel Xeon).", "Together these used 78 vCPU-minutes."]}}